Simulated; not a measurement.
{"property": "core-level binding energies and their shifts (XPS)", "surface": "bare α-Al₂O₃(0001)", "species": "Pt(MeCp)Me3 (trimethyl(methylcyclopentadienyl)platinum), adsorbed whole. 1 of its C is bonded to 1 Al of the surface.", "structure_from": "r²SCAN+rVV10 in our DFT code relaxed it, after a search with a learned potential. It's the lowest structure found in which the adsorbate stays whole, and its reactions, which may lead lower, weren't searched for. In that functional it lies at -1.30 eV from the clean slab and the free adsorbate.", "series": ["Core levels after adsorption of Pt(MeCp)Me3 on bare oxides, changing the oxide", "Core levels after adsorption of Pt(MeCp)Me3 on α-Al₂O₃(0001), changing how the surface is ended"], "slab": "The slab was cut from the bulk crystal, with 4 Al–O₃–Al layers, of which the lowest is held. Its back is bare and relaxed. Here its cell has 56 Al, 84 O, Pt, 9 C and 16 H in all, on 1.37 nm², which makes 0.73 of the added species per nm².", "definition": "A binding energy is the energy that takes one electron out of that atom's core shell, with the other electrons relaxed and the nuclei held, as in the main line of an X-ray photoelectron spectrum (XPS). It counts from the clean face's vacuum level, with the substrate's own lines held where they are on the clean face, as spectra are aligned in practice. A measured spectrum counts from the sample's Fermi level, and so lies several eV lower, so it's the distances between the lines here, the substrate's included, that compare with one. A shift is this line less the other, so that a positive one is a higher binding energy. Its initial-state part is the change in the depth of the shell's Kohn–Sham level without a hole, and its final-state part is the rest, which is negative where the hole is better screened. Satellites, multiplets and vibrations are left out.", "method": "Plane-wave PAW DFT in VASP 6.6.1, in r²SCAN, HSE06 and PBEsol, all on that one structure, with a cutoff of 450 eV, real-space projectors, Gaussian smearing of 0.05 eV, the Γ point, and the Coulomb kernel cut off across the vacuum. The PAW files are Al_GW, O, Pt, C and H. Each energy is the difference of two self-consistent total energies, with and without the hole (ΔSCF). The hole is spherical and has no spin, and the rest of the core is frozen. The runs have no spin. The electron leaves the slab. Our own classical correction turns the thin slab, with a hole in every cell, into a thick solid with one hole. It treats the hole as a charge in a layered dielectric (after Komsa and Pasquarello, Phys. Rev. Lett. 110, 095505, 2013), whose permittivity is the slab's own answer to a field in r²SCAN. With a hole the bands' fillings are held, with few or no empty bands, so VASP's warnings of too few bands and of their order are expected. The energy is minimised until a step gains under 3 meV, or for at most 16 steps (twice, if those still gain over 30), in PBEsol from the ground state's orbitals, and then in each other functional from the last one's. That aims at the state which grows out of the ground state, though where the hole pulls an empty level down, electrons can drift into it. Charges are Bader's, from critic2, and count the hole's own. They're only a rough guide to a shift, since a hole makes its atom's basin swell, and the border between two atoms of one element moves easily. So a species' gain of Bader electrons overstates what the hole draws from the slab, most of all where its atom is bonded to the surface. A bond here is a distance within about 0.4 Å of the sum of two covalent radii.", "scale": "The calculation gives only differences, so each functional is made to match one measured line of each element, which no shift depends on: Pt 4f7/2 at 71.07 eV from the Fermi level in platinum (as given by NIST Technical Note 1289), with HSE06 made to match r²SCAN on Pt(MeCp)Me3 gas instead; C 1s at 290.84 eV in CH4 gas (as given by Wang and Chong, 2025); Al 2p3/2 at 72.7 eV from the Fermi level in aluminium (as given by Preobrajenski et al., 2021), with HSE06 made to match r²SCAN on AlCl3 gas instead; O 1s at 539.9 eV in H2O gas (as given by Ozaki et al., 2016). ", "known_errors": "Our lab check was on OH, water and small molecules on oxides, half of them on TiO₂. r²SCAN missed 14 measured shifts between two lines of one element in one sample by 0.30 eV on average, or 11% of their mean size (HSE06 by 0.31 eV and PBEsol by 0.29 eV), and by 1.1 at most, and had the right sign in 14 of the 14 of 0.2 eV or more. It missed 4 distances between lines of unlike elements by 0.34 eV on average, or 0.16% (HSE06 by 0.26 eV and PBEsol by 0.53 eV), and by 0.5 at most. That met our own marks. It had no case like this one, with such a species on this sort of substrate, so these values' errors may be larger. A transition metal's own line in a compound is less sure: r²SCAN missed 6 measured shifts of Ti, Cr, Fe and Co between gases by 0.45 eV on average, or 18% (HSE06 by 0.30 eV). The scale of Pt and Al is set in a metallic crystal, and carries over to other materials less well. On such scales r²SCAN's binding energies of gases were off from measurements by -0.1 to +0.1 eV for Sn, -1.2 to -0.3 eV for Ti, -1.1 to -0.3 eV for Cr, +0.3 to +0.4 eV for Fe and +0.2 to +0.9 eV for Co (at most 0.3%), and no other element was tested. A distance between such a line and another element's has that error too, and shifts between like compounds should be surer. On the molecules by which we chose the PAW files, r²SCAN's shifts differed on average from those of all-electron PySCF, whose whole core relaxes, by 0.03 eV for Pt (2%; 3 molecules; 0.05 eV in the final-state part alone), 0.05 eV for C (1%; 10 molecules; 0.03 eV in the final-state part alone), 0.15 eV for Al (6%; 6 molecules; 0.09 eV in the final-state part alone) and 0.03 eV for O (2%; 8 molecules; 0.05 eV in the final-state part alone). In tests on a few insulators and semiconductors, a line moved by 0.03 eV on average and 0.16 at most with the holes twice as far apart, at the same coverage (21 holes, in PBEsol); by 0.03 eV on average and 0.10 at most with a thicker slab (9 holes, in PBEsol); by 0.01 eV on average and 0.08 at most with a finer k-mesh (15 holes, in PBEsol); by 0.03 eV on average and 0.13 at most with a cutoff of 600 eV and exact projectors (9 holes, in r²SCAN). Between our thin slabs of one compound, the distance of the substrate's own lines from each other varies by up to about 0.4 eV (0.7 in SrTiO₃). No shift of a surface species from a free molecule was checked against measurements, and such a one also has the error of the face's vacuum level. The lines are for this coverage, and include the field of the species in the other cells. In three PBEsol tests outside metals, a quarter of the coverage moved a line by 0.14 to 0.37 eV, or 14 to 27% of the species' change to the vacuum level. A line also depends on its structure: bonds 0.02 Å shorter moved one molecule's Hf 4f by 0.22 eV.", "substrate": {"about": "Its own lines are of a hole on one atom near the clean slab's middle, which is only 3 Å under its outermost atoms, moved by their initial-state shifts to the mean of that element's atoms there.", "binding_energy_eV": {"Al 2p3/2": {"r²SCAN": 78.69, "HSE06": 78.57, "PBEsol": 78.47}, "O 1s": {"r²SCAN": 535.34, "HSE06": 535.24, "PBEsol": 535.46}}, "electronic_permittivity_in_the_slab's_middle_in_r²SCAN": 3.2, "change_of_the_vacuum_level_from_the_clean_face's_in_r²SCAN_eV": -0.43}, "lines": [{"line": "Pt 4f7/2", "atom": "Pt1", "which_is": "Pt in Pt(MeCp)Me3, bonded to 8 C", "atoms_like_it_with_itself": 1, "bond_lengths_ang": {"C": "2.05 to 2.39"}, "height_over_the_clean_face's_outermost_heavy_atom_ang": 4.7, "binding_energy_eV": {"r²SCAN": 79.15, "HSE06": 79.15, "PBEsol": 78.81}, "shifts": [{"from": "free Pt(MeCp)Me3's Pt bonded to 8 C", "eV": {"r²SCAN": 0.16, "HSE06": 0.16, "PBEsol": 0.11}, "initial-state_part_in_r²SCAN_eV": 0.89, "final-state_part_in_r²SCAN_eV": -0.73}], "in_r²SCAN": {"bader_charge_without_and_with_the_hole_e": [0.5, 0.47], "species'_gain_of_bader_electrons_with_the_hole": 0.09, "correction_for_the_hole's_images_already_included_eV": 2.85}}, {"line": "C 1s", "atom": "C2", "which_is": "C in Pt(MeCp)Me3, bonded to H, 2 C and Pt, and to Al of the surface", "atoms_like_it_with_itself": 1, "bond_lengths_ang": {"H": [1.09], "C": [1.45, 1.46], "Pt": [2.39], "surface Al": [2.2]}, "height_over_the_clean_face's_outermost_heavy_atom_ang": 2.5, "binding_energy_eV": {"r²SCAN": 290.11, "HSE06": 290.19, "PBEsol": 290.21}, "shifts": [{"from": "free Pt(MeCp)Me3's C bonded to H, 2 C and Pt (the one at 289.97 eV in r²SCAN, 1.43, 1.43 and 2.33 Å from its heavy neighbours)", "eV": {"r²SCAN": 0.14, "HSE06": 0.13, "PBEsol": 0.11}, "initial-state_part_in_r²SCAN_eV": 0.9, "final-state_part_in_r²SCAN_eV": -0.76}], "in_r²SCAN": {"bader_charge_without_and_with_the_hole_e": [-0.43, -1.36], "species'_gain_of_bader_electrons_with_the_hole": 0.09, "correction_for_the_hole's_images_already_included_eV": 2.74}}, {"line": "C 1s", "atom": "C3", "which_is": "C in Pt(MeCp)Me3, bonded to H, 2 C and Pt", "atoms_like_it_with_itself": 3, "bond_lengths_ang": {"H": [1.08], "C": [1.4, 1.44], "Pt": [2.34]}, "height_over_the_clean_face's_outermost_heavy_atom_ang": 2.8, "binding_energy_eV": {"r²SCAN": 290.15, "HSE06": 290.24, "PBEsol": 290.21}, "shifts": [{"from": "free Pt(MeCp)Me3's C bonded to H, 2 C and Pt (the mean of 3 such atoms, at 290.16 eV in r²SCAN, which lie from 290.01 to 290.27)", "eV": {"r²SCAN": -0.01, "HSE06": -0.01, "PBEsol": -0.07}, "initial-state_part_in_r²SCAN_eV": 0.75, "final-state_part_in_r²SCAN_eV": -0.76}], "in_r²SCAN": {"bader_charge_without_and_with_the_hole_e": [-0.05, -1.21], "species'_gain_of_bader_electrons_with_the_hole": 0.08, "range_of_the_like_atoms'_initial-state_shifts_from_this_one_eV": [-0.09, 0.26], "correction_for_the_hole's_images_already_included_eV": 2.75}}, {"line": "C 1s", "atom": "C4", "which_is": "C in Pt(MeCp)Me3, bonded to 3 C and Pt", "atoms_like_it_with_itself": 1, "bond_lengths_ang": {"C": [1.41, 1.45, 1.49], "Pt": [2.37]}, "height_over_the_clean_face's_outermost_heavy_atom_ang": 2.8, "binding_energy_eV": {"r²SCAN": 290.61, "HSE06": 290.73, "PBEsol": 290.7}, "shifts": [{"from": "free Pt(MeCp)Me3's C bonded to 3 C and Pt", "eV": {"r²SCAN": 0.08, "HSE06": 0.1, "PBEsol": 0.02}, "initial-state_part_in_r²SCAN_eV": 0.93, "final-state_part_in_r²SCAN_eV": -0.85}], "in_r²SCAN": {"bader_charge_without_and_with_the_hole_e": [-0.13, -1.18], "species'_gain_of_bader_electrons_with_the_hole": 0.09, "correction_for_the_hole's_images_already_included_eV": 2.75}}, {"line": "C 1s", "atom": "C5", "which_is": "C in Pt(MeCp)Me3, bonded to 3 H and Pt", "atoms_like_it_with_itself": 3, "bond_lengths_ang": {"H": [1.09, 1.09, 1.09], "Pt": [2.05]}, "height_over_the_clean_face's_outermost_heavy_atom_ang": 5.7, "binding_energy_eV": {"r²SCAN": 289.42, "HSE06": 289.43, "PBEsol": 289.47}, "shifts": [{"from": "free Pt(MeCp)Me3's C bonded to 3 H and Pt", "eV": {"r²SCAN": 0.14, "HSE06": 0.14, "PBEsol": 0.09}, "initial-state_part_in_r²SCAN_eV": 0.82, "final-state_part_in_r²SCAN_eV": -0.68}], "in_r²SCAN": {"bader_charge_without_and_with_the_hole_e": [-0.13, -1.03], "species'_gain_of_bader_electrons_with_the_hole": 0.08, "range_of_the_like_atoms'_initial-state_shifts_from_this_one_eV": [-0.01, 0.22], "correction_for_the_hole's_images_already_included_eV": 2.87}}, {"line": "C 1s", "atom": "C6", "which_is": "C in Pt(MeCp)Me3, bonded to 3 H and C", "atoms_like_it_with_itself": 1, "bond_lengths_ang": {"H": [1.09, 1.09, 1.09], "C": [1.49]}, "height_over_the_clean_face's_outermost_heavy_atom_ang": 2.9, "binding_energy_eV": {"r²SCAN": 290.14, "HSE06": 290.15, "PBEsol": 290.09}, "shifts": [{"from": "free Pt(MeCp)Me3's C bonded to 3 H and C", "eV": {"r²SCAN": -0.67, "HSE06": -0.67, "PBEsol": -0.71}, "initial-state_part_in_r²SCAN_eV": 0.22, "final-state_part_in_r²SCAN_eV": -0.89}], "in_r²SCAN": {"bader_charge_without_and_with_the_hole_e": [0.01, -1.14], "species'_gain_of_bader_electrons_with_the_hole": 0.07, "correction_for_the_hole's_images_already_included_eV": 2.7}}, {"line": "Al 2p3/2", "atom": "Al7", "which_is": "surface Al bonded to 3 O, and to C of the species", "atoms_like_it_with_itself": 1, "bond_lengths_ang": {"O": [1.71, 1.72, 1.72], "species C": [2.2]}, "height_over_the_clean_face's_outermost_heavy_atom_ang": 0.3, "binding_energy_eV": {"r²SCAN": 78.14, "HSE06": 78.1, "PBEsol": 78.05}, "shifts": [{"from": "the substrate's own line", "eV": {"r²SCAN": -0.55, "HSE06": -0.47, "PBEsol": -0.43}, "initial-state_part_in_r²SCAN_eV": -0.48, "final-state_part_in_r²SCAN_eV": -0.07}], "in_r²SCAN": {"bader_charge_without_and_with_the_hole_e": [2.45, 2.81], "correction_for_the_hole's_images_already_included_eV": 2.52}}], "agreement_of_the_functionals": {"shifts_whose_sign_they_agree_on": 4, "shifts_whose_sign_they_disagree_on": 0, "other_shifts_within_0.1_eV_of_zero_in_one_or_more": 3, "their_mean_span": "0.06 eV, or 25% of the shifts' mean size"}, "clean_face's_top_atoms'_binding_energies_in_r²SCAN_eV": ["Al bonded to 3 O, 0.0 Å deep: 79.04", "Al bonded to 6 O, 1.0 Å deep: 78.19", "Al bonded to 6 O, 1.3 Å deep: 78.65"], "structure": {"about": "In Å, with z along the outward normal. The atoms with lines are numbered, and the rest of the species and the slab's nearest atoms follow.", "cell_ang": [[12.576, 0.0, 0.0], [-6.288, 10.891, 0.0], [0.0, 0.0, 24.0]], "atoms": ["Pt1 0.00 0.00 0.00", "C2 -0.73 0.51 -2.21", "C3 1.10 -0.87 -1.87", "C4 0.41 1.35 -1.91", "C5 -1.45 -1.09 0.96", "C6 0.41 2.83 -1.86", "Al7 -0.61 0.50 -4.41", "C 1.52 0.49 -1.73", "C -0.29 -0.87 -2.12", "H -1.77 0.84 -2.23", "H 1.32 3.21 -1.39", "H -0.45 3.21 -1.30", "H 0.35 3.23 -2.88", "H 2.54 0.83 -1.56", "H 1.73 -1.74 -1.85", "H -0.90 -1.74 -2.32", "C -0.48 1.54 1.27", "H 0.28 2.32 1.17", "H -0.52 1.22 2.32", "H -1.45 1.93 0.98", "C 1.23 -0.62 1.51", "H 2.02 0.12 1.65", "H 1.67 -1.58 1.20", "H 0.69 -0.76 2.44", "H -1.15 -2.14 0.99", "H -1.61 -0.74 1.98", "H -2.37 -0.98 0.39", "O 0.93 -0.07 -4.89", "O -0.88 2.13 -4.88", "O -1.89 -0.54 -4.88", "O 0.06 4.57 -4.86", "O 1.68 2.55 -4.86", "O 0.01 -2.50 -4.85", "Al -1.50 -2.06 -5.73", "Al -2.39 2.56 -5.72", "Al 2.06 1.02 -5.73", "O -2.14 1.14 -7.03", "O -0.40 -1.13 -7.03", "O -3.52 1.47 -4.85", "O 0.70 1.51 -7.03", "Al 0.28 3.07 -6.01", "O 2.57 -2.12 -4.85", "Al 1.17 -1.55 -6.00", "Al -3.28 -0.01 -6.00", "Al 2.98 3.62 -4.80", "Al -1.51 5.17 -4.78", "O -2.62 -3.19 -4.86", "Al -0.61 0.50 -7.87", "O 3.59 0.61 -4.86"]}, "run_times": ["the ground state of a slab in VASP, in PBEsol and then r²SCAN and then HSE06, with its answer to a field (166 atoms): 1,784 s on 16 vCPUs (AMD EPYC).", "a core hole of a slab in VASP, in PBEsol and then r²SCAN and then HSE06, 7 runs (166 atoms): 889 to 1,621 s each on 16 vCPUs (AMD EPYC, Intel Xeon)."]}